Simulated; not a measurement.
{"reaction": "V(OtBu)4 → V(OH)(OtBu)3 + Me2C=CH2", "what": "Loss of an alkene from OtBu in tetrakis(tert-butoxo)vanadium, in the gas", "ligands": {"OtBu": "tert-butoxo", "OH": "hydroxo"}, "about": "Each species is calculated as one uncharged molecule in vacuum, in its lowest form found, whatever its form in a real solid, liquid or vapour. Molecules are chosen to fill series, and some have never been made.", "series": ["Loss of an alkene from OtBu in M(OtBu)4, in the gas", "Loss of an alkene from X in VX4, in the gas"], "method": {"program": "The DFT code, in Gaussian basis sets, with all electrons and scalar relativity (X2C).", "structures": "Shapes, conformers and spins were searched with the learned potential OrbMol-v2. The lowest few of each spin were then relaxed in PBE0-D3(BJ), which also gave the harmonic vibrations. That used x2c-TZVPPall on C and H, and the energies' basis on other atoms.", "energies": "Single points on those structures, each with a search for lower electronic states, in x2c-TZVPPall (quadruple zeta from K on) with added diffuse functions, and with no counterpoise correction. Open shells are unrestricted, and so is a singlet where that lowers it. Each species has the spin that is lowest in ωB97M-V, which is the main method. ωB97M(2) is a double hybrid. Its second-order term can fail badly for a partly filled d shell, above all in the first row.", "thermal_terms": "An ideal gas at 1 bar, of rigid rotors with PBE0-D3(BJ)'s unscaled harmonic vibrations. The entropy of modes under about 100 cm⁻¹ is damped by Grimme's formula. Only one conformer counts, so entropies and free energies of floppy molecules are rough. All the methods share these terms, and the spin–orbit shift.", "charges_and_bond_orders": "Intrinsic charges and spin populations come from the DFT code's own form of intrinsic atomic orbitals, and bond orders are Wiberg–Mayer indices in similar orbitals.", "spin_orbit_coupling": "Only degenerate radicals' first-order lowering is counted, from their PBE0 orbitals, or for a free atom from the DFT code's built-in PBE atom."}, "check_against_measurements": "This kind of step is unchecked, as the check had no such case. On 16 measured enthalpies of reductive elimination (of H2, CH4, SiH4 or a halogen, mostly from groups 13 and 14), ωB97M-V is off by a mean of 11 kJ/mol (3.7%), and passes the marks that were set beforehand.", "check_of_the_search": "Of 139 random reactions that were searched again, with 2.5 times the effort and other random starts, 0 of 263 species and 2 of 32 saddles came out over 4 kJ/mol lower. The largest fall in a barrier was 41 kJ/mol (13%). The reaction enthalpies moved by a mean of 0.1 kJ/mol (0.04%). That leaves out 1 whose repeat hadn't ended.", "products_less_reactants": {"enthalpy_at_298_K_kJ_per_mol": {"ωB97M-V": 80.5, "PBE0-D3(BJ)": 84.1, "r²SCAN-D4": 81.9, "ωB97M(2)": 86.2}, "agreement": "The 4 values agree on its sign. They span 6 kJ/mol, or 7% of ωB97M-V's.", "its_parts_kJ_per_mol": {"ωB97M-V electronic energy": 90.3, "spin–orbit shift": 0.0, "PBE0-D3(BJ) zero-point energy": -11.7, "heating to 298 K": 1.9}, "PBE0-D3(BJ)_entropy_at_298_K_J_per_mol_K": 206, "ωB97M-V_Gibbs_energy_at_1_bar_kJ_per_mol": {"298 K": 19, "500 K": -25, "700 K": -69}, "D3(BJ)_dispersion's_part_of_PBE0's_value_kJ_per_mol": 24.2}, "barrier": {"path": "One step, in the reactant's spin, in which a hydrogen moves from the alkyl group's second carbon to the ligand's donor atom, whose bond to that group breaks. No other mechanism was searched, and one may be faster.", "search": "It's the lowest found in 48 tries with the learned potential OrbMol-v2, refined in ωB97M-V. Only the potential's own saddle, which lies close by, was followed downhill to both sides.", "check_against_measurements": "This kind of step is unchecked, as the check had no such case. A check on 9 measured activation energies (of β-hydride elimination from alkyls of B, Al and Ga, and of the decay of SiH4, Si2H6 and GeH4) missed its marks, as only 5 gave a saddle in PBE0. With ωB97M-V added for such saddles, 9 of the same cases give one, and ωB97M-V is off by a mean of 10 kJ/mol (6.3%), and most on Si2H6, whose saddle lies under its products. Its changes between like molecules are 83% off, and too few are clear for a verdict.", "notes": ["PBE0-D3(BJ) gave no saddle here that could be followed down to both sides, so for this barrier the structures and vibrations of the saddle and the reactants are ωB97M-V's."], "from_the_separate_reactants_to_the_saddle_without_tunnelling": {"enthalpy_at_298_K_kJ_per_mol": {"ωB97M-V": 224.6, "PBE0-D3(BJ)": 227.7, "r²SCAN-D4": 188.9, "ωB97M(2)": 223.7}, "agreement": "The 4 values agree on its sign. They span 39 kJ/mol, or 17% of ωB97M-V's.", "its_parts_kJ_per_mol": {"ωB97M-V electronic energy": 241.5, "spin–orbit shift": 0.0, "ωB97M-V zero-point energy": -18.3, "heating to 298 K": 1.3}, "ωB97M-V_entropy_at_298_K_J_per_mol_K": 21, "ωB97M-V_Gibbs_energy_at_1_bar_kJ_per_mol": {"298 K": 218, "500 K": 214, "700 K": 210}, "D3(BJ)_dispersion's_part_of_PBE0's_value_kJ_per_mol": -3.8}, "saddle_in_ωB97M-V_with_PBE0's_charges_and_orders": {"imaginary_wavenumber_cm⁻¹": 513, "breaking": [{"bond": "C–H", "length_Å": 1.159, "order": 0.65}, {"bond": "O–C", "length_Å": 2.635, "order": 0.06}], "forming": [{"bond": "O–H", "length_Å": 1.71, "order": 0.12}], "moving_hydrogen's_intrinsic_charge_e": 0.31, "centre's_intrinsic_charge_e": 1.43, "atoms_Å": "V 0.000 0.000 0.000; C -1.880 3.063 0.465; C -1.658 2.336 -0.860; C -0.469 2.939 -1.601; C -2.910 2.410 -1.727; O -1.418 0.964 -0.588; H -2.044 4.129 0.304; H -2.756 2.655 0.973; H -1.009 2.932 1.109; H 0.436 2.877 -0.995; H -0.655 3.987 -1.841; H -0.289 2.396 -2.529; H -2.750 1.869 -2.660; H -3.165 3.445 -1.961; H -3.753 1.952 -1.206; C 2.526 0.302 -3.220; C 1.666 -0.583 -2.324; C 2.404 -1.872 -1.973; C 0.344 -0.909 -3.019; O 1.437 0.138 -1.123; H 3.454 0.557 -2.707; H 2.770 -0.202 -4.156; H 1.997 1.228 -3.449; H 2.612 -2.466 -2.865; H 3.351 -1.636 -1.485; H 1.799 -2.466 -1.286; H -0.273 -1.550 -2.385; H -0.211 0.006 -3.229; H 0.519 -1.432 -3.961; C 2.438 2.314 1.081; C 1.911 1.192 1.973; C 2.840 -0.018 1.903; C 1.797 1.690 3.412; O 0.600 0.825 1.558; H 3.430 2.633 1.405; H 2.498 1.970 0.049; H 1.767 3.174 1.131; H 2.909 -0.374 0.876; H 2.458 -0.829 2.527; H 3.841 0.240 2.255; H 2.762 2.034 3.786; H 1.089 2.518 3.464; H 1.444 0.893 4.069; C -2.458 -0.173 2.351; C -1.789 -1.445 2.661; C -2.265 -2.664 2.103; C -0.591 -1.395 3.492; O -0.368 -1.543 0.445; H -3.201 -0.030 3.147; H -1.757 0.661 2.377; H -2.981 -0.210 1.399; H -1.967 -3.573 2.613; H -1.553 -2.517 1.200; H -3.278 -2.649 1.717; H -0.802 -0.808 4.390; H 0.124 -0.782 2.916; H -0.183 -2.369 3.738"}}, "rates": {"method": "Transition-state theory for this one path, with no tunnelling or recrossing. It's capped where the step or its reverse would outrun the collisions of hard spheres 5 Å across. It's the forward rate alone, in the high-pressure limit, so a small molecule at a reactor's pressure can be far slower, and a surface far faster. The rates aren't checked against measurements, and an error of 10 kJ/mol changes one 8-fold at 300 °C. The methods share their entropies, whose error can be tenfold too, and isn't in the spread.", "200 °C": {"log10_of_the_rate_per_s": {"ωB97M-V": -10.7, "PBE0-D3(BJ)": -11.0, "r²SCAN-D4": -6.8, "ωB97M(2)": -10.6}, "spread_across_methods_in_powers_of_ten": 4.3, "in_ωB97M-V": {"set_by": "the saddle", "ΔH_kJ_per_mol": 225, "log10_of_the_prefactor_of_exp(−ΔH/RT)_per_s": 14.1}}, "300 °C": {"log10_of_the_rate_per_s": {"ωB97M-V": -6.3, "PBE0-D3(BJ)": -6.6, "r²SCAN-D4": -3.0, "ωB97M(2)": -6.2}, "spread_across_methods_in_powers_of_ten": 3.5, "in_ωB97M-V": {"set_by": "the saddle", "ΔH_kJ_per_mol": 225, "log10_of_the_prefactor_of_exp(−ΔH/RT)_per_s": 14.2}}, "400 °C": {"log10_of_the_rate_per_s": {"ωB97M-V": -3.2, "PBE0-D3(BJ)": -3.4, "r²SCAN-D4": -0.4, "ωB97M(2)": -3.1}, "spread_across_methods_in_powers_of_ten": 3.0, "in_ωB97M-V": {"set_by": "the saddle", "ΔH_kJ_per_mol": 225, "log10_of_the_prefactor_of_exp(−ΔH/RT)_per_s": 14.3}}}, "species": [{"species": "V(OtBu)4", "name": "tetrakis(tert-butoxo)vanadium", "formula": "C16H36O4V", "spin": "doublet", "⟨S²⟩_in_ωB97M-V": 0.756, "starts_relaxed": {"by the learned potential": 48, "by DFT, until clearly higher": 2}, "in_PBE0-D3(BJ)": {"bonds_to_the_centre": [{"ligand": "OtBu", "count": 4, "distances_Å": {"V–O": 1.772}, "bond_order": 0.94, "relaxed_force_constant_N_per_m": 371, "ligand's_intrinsic_charge_e": -0.37}], "angles_degrees": {"O–V–O": [108, 110]}, "centre's_charge_e": {"intrinsic": 1.48, "Bader": 2.16}, "centre's_intrinsic_spin_population": 1.01, "dipole_moment_D": 0.0, "highest_filled_level_eV": -5.89, "orbital_gap_eV": 4.42, "zero_point_energy_kJ_per_mol": 1322.0, "entropy_at_298_K_J_per_mol_K": 756, "strongest_harmonic_infrared_bands_[cm⁻¹,km/mol]": [[640, 221], [987, 783], [997, 393], [1211, 554], [3136, 412]], "atoms_Å": "V 0.000 0.000 0.000; C -2.338 2.697 0.159; C -1.923 1.918 -1.081; C -0.776 2.618 -1.796; C -3.102 1.728 -2.023; O -1.519 0.616 -0.673; H -2.669 3.703 -0.108; H -3.159 2.187 0.666; H -1.498 2.776 0.850; H 0.071 2.759 -1.121; H -1.091 3.599 -2.155; H -0.439 2.027 -2.649; H -2.798 1.148 -2.896; H -3.486 2.692 -2.362; H -3.905 1.192 -1.516; C 2.106 -0.584 -3.453; C 1.308 -1.208 -2.319; C 2.065 -2.373 -1.698; C -0.060 -1.660 -2.813; O 1.157 -0.198 -1.328; H 3.068 -0.227 -3.083; H 2.285 -1.311 -4.247; H 1.564 0.264 -3.874; H 2.216 -3.171 -2.427; H 3.042 -2.040 -1.344; H 1.506 -2.774 -0.850; H -0.634 -2.113 -2.002; H -0.625 -0.812 -3.202; H 0.048 -2.400 -3.609; C 2.760 2.141 0.766; C 1.941 1.315 1.746; C 2.594 -0.039 1.984; C 1.757 2.057 3.061; O 0.639 1.138 1.199; H 3.767 2.315 1.151; H 2.836 1.621 -0.191; H 2.284 3.109 0.599; H 2.731 -0.573 1.042; H 1.974 -0.653 2.639; H 3.574 0.086 2.450; H 2.721 2.253 3.534; H 1.253 3.009 2.888; H 1.148 1.466 3.747; C -1.746 -0.916 2.605; C -1.322 -2.021 1.647; C -2.488 -2.447 0.768; C -0.759 -3.207 2.416; O -0.276 -1.556 0.801; H -2.515 -1.279 3.290; H -0.893 -0.570 3.191; H -2.154 -0.065 2.056; H -3.314 -2.825 1.375; H -2.175 -3.237 0.083; H -2.845 -1.599 0.181; H -1.518 -3.638 3.072; H 0.091 -2.894 3.025; H -0.420 -3.978 1.722"}}, {"species": "V(OH)(OtBu)3", "name": "tris(tert-butoxo)(hydroxo)vanadium", "formula": "C12H28O4V", "spin": "doublet", "⟨S²⟩_in_ωB97M-V": 0.756, "starts_relaxed": {"by the learned potential": 48, "by DFT, until clearly higher": 2}, "in_PBE0-D3(BJ)": {"bonds_to_the_centre": [{"ligand": "OH", "count": 1, "distances_Å": {"V–O": 1.794}, "bond_order": 0.92, "relaxed_force_constant_N_per_m": 363, "ligand's_intrinsic_charge_e": -0.42}, {"ligand": "OtBu", "count": 3, "distances_Å": {"V–O": 1.768}, "bond_order": 0.95, "relaxed_force_constant_N_per_m": 377, "ligand's_intrinsic_charge_e": -0.37}], "angles_degrees": {"O–V–O": [108, 109, 110]}, "centre's_charge_e": {"intrinsic": 1.5, "Bader": 2.17}, "centre's_intrinsic_spin_population": 1.01, "dipole_moment_D": 0.76, "highest_filled_level_eV": -6.06, "orbital_gap_eV": 4.46, "zero_point_energy_kJ_per_mol": 1027.1, "entropy_at_298_K_J_per_mol_K": 672, "strongest_harmonic_infrared_bands_[cm⁻¹,km/mol]": [[694, 209], [989, 852], [1210, 376], [3050, 156], [3136, 298]], "atoms_Å": "V 0.000 0.000 0.000; O -1.741 0.329 0.282; H -2.063 1.228 0.190; C -1.654 -3.175 -0.379; C -0.469 -2.646 -1.173; C 0.513 -3.761 -1.495; C -0.939 -1.961 -2.448; O 0.232 -1.717 -0.352; H -1.308 -3.656 0.537; H -2.214 -3.907 -0.963; H -2.323 -2.356 -0.111; H 0.038 -4.530 -2.107; H 0.875 -4.222 -0.575; H 1.371 -3.364 -2.041; H -1.440 -2.677 -3.102; H -0.093 -1.532 -2.987; H -1.643 -1.158 -2.219; C 2.351 2.476 -1.060; C 1.866 1.271 -1.851; C 1.725 1.608 -3.327; C 2.809 0.090 -1.661; O 0.562 0.932 -1.390; H 1.666 3.315 -1.195; H 3.344 2.783 -1.393; H 2.397 2.234 0.003; H 1.354 0.743 -3.879; H 1.019 2.429 -3.460; H 2.688 1.904 -3.750; H 2.430 -0.790 -2.181; H 2.914 -0.156 -0.603; H 3.799 0.327 -2.055; C 2.289 -1.223 2.442; C 1.155 -0.237 2.676; C -0.105 -0.962 3.129; C 1.556 0.824 3.688; O 0.903 0.448 1.451; H 3.186 -0.695 2.113; H 2.525 -1.764 3.360; H 2.007 -1.945 1.674; H -0.385 -1.733 2.409; H -0.935 -0.260 3.224; H 0.058 -1.442 4.096; H 1.791 0.368 4.652; H 0.744 1.538 3.829; H 2.436 1.366 3.337"}}, {"species": "Me2C=CH2", "name": "isobutene", "formula": "C4H8", "smiles": "C=C(C)C", "spin": "singlet"}], "run_times": ["search over shapes, conformers and spins, with the learned potential OrbMol-v2, 3 runs (12 to 57 atoms): 18 to 910 s each on 4 vCPUs (AMD EPYC, Intel Xeon).", "PBE0-D3(BJ) relaxations and vibrations, in the DFT code (57 atoms): 1,875 s on 32 vCPUs (AMD EPYC).", "single points in four functionals, with PBE0's charges and bond orders, in the DFT code, 3 runs (57 atoms): 872 to 1,141 s each on 32 vCPUs (AMD EPYC).", "PBE0-D3(BJ) relaxations and vibrations, in the DFT code (45 atoms): 6,716 s on 16 vCPUs (AMD EPYC).", "single points in four functionals, with PBE0's charges and bond orders, in the DFT code (45 atoms): 1,130 s on 16 vCPUs (AMD EPYC).", "PBE0-D3(BJ) relaxations and vibrations, in the DFT code (12 atoms): 16 s on 4 vCPUs (AMD EPYC).", "single points in four functionals, with PBE0's charges and bond orders, in the DFT code (12 atoms): 53 s on 4 vCPUs (AMD EPYC).", "search for the saddle point, with the learned potential OrbMol-v2 (57 atoms): 4,598 s on 4 vCPUs (AMD EPYC).", "PBE0-D3(BJ) saddle search and vibrations, in the DFT code (57 atoms): 7,189 s on 32 vCPUs (AMD EPYC).", "ωB97M-V saddle search, relaxations and vibrations, in the DFT code (57 atoms): 286 s on one H200."]}